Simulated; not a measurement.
{"formula": "FeTaO4", "space_group": "C2/m", "property": "band gap and magnetic moments under pressure", "method": {"name": "r²SCAN+U (U = 2.5 eV on Fe), from cells of slightly less and more volume with the shape and atoms relaxed, at 0 K", "program": "dft", "known_error": "In our tests of r²SCAN on nine mostly stiff crystals without moments, the gap's dE/d ln V was on average 1.0 eV from the measured one and its dE/dP 7 meV per GPa, though a soft crystal's error per GPa can be many times that, and those tests say nothing of a magnet's slopes."}, "notes": ["The slopes leave out spin–orbit coupling, which can change them.", "The remaining notes are on the crystal's structure and ground state.", "In our tests on oxides, the gap in r²SCAN with a U missed measured ones by 0.5 eV on average, and was about as often too wide as too narrow.", "r²SCAN+U can choose the wrong magnetic order, or give one to a crystal that really has none."], "caution": "Some of these results are doubtful; see the notes after them.", "structure": {"cell": {"a": 12.554, "b": 3.843, "c": 6.672, "beta": 107.52}, "sites": [["Fe", "4i", 0.197, 0, 0.3061], ["Ta", "4i", 0.1042, 0, 0.7234], ["O", "4i", 0.0545, 0, 0.3687], ["O", "4i", 0.1372, 0, 0.008], ["O", "4i", 0.2563, 0, 0.6485], ["O", "4i", 0.3663, 0, 0.3]], "relaxed_in": "r²SCAN+U (U = 2.5 eV on Fe)", "starting_structure": "a calculated one from the Alexandria database"}, "values": {"gap_slope_with_pressure_meV_per_GPa": null, "gap_slope_with_log_volume_eV": null, "least_direct_gap_slope_with_log_volume_eV": null, "log_moment_slope_with_log_volume": 0.08, "hydrostatic_bulk_modulus_GPa": 187}, "ground_state": {"method": "r²SCAN+U", "program": "dft", "energy_above_hull_meV_per_atom": 9, "band_gap_eV": 2.83, "band_gap_with_spin_orbit_eV": 2.82, "magnetic_order": "antiferromagnetic"}, "notes_on_the_results": {"notes": ["With 2% less and more volume (steps of 0.02 in ln V), and the shape and atoms relaxed, in the same magnetic order, the pressure changes by +3.90 and −3.59 GPa, which is a bulk modulus of 187 GPa. Each 1% of volume changes a by 0.39%, b by 0.28% and c by 0.32%, and the angles too.", "The r²SCAN+U gap changes by −5 meV when squeezed and by −5 meV when stretched. Those make no single slope. The squeezed side alone gives a dE/d ln V of 0.23 eV and the stretched side −0.27, and neither counts as a result.", "The least direct gap changes by +8 meV when squeezed and by −18 meV when stretched. Those make no single slope. The squeezed side alone gives a dE/d ln V of −0.39 eV and the stretched side −0.89, and neither counts as a result.", "The integral of the spin density's size, which is 0.79 μB per atom, changes by −0.18% when squeezed and by +0.16% when stretched, so d ln m/d ln V is 0.08.", "The remaining notes are on the crystal's structure and ground state.", "The crystal lies 9 meV per atom above another structure of this formula, one from the Materials Project in space group P2/c."]}, "run_times": {"this_property": ["r²SCAN+U relaxation in a fixed cell, 9 runs (24 atoms, 144 k-points, spin-polarised): from 49 s (5 steps) to 1.8 min (6 steps) on 16 vCPUs (AMD EPYC), summing to 10 min.", "r²SCAN+U single point with band energies, 3 runs (24 atoms, 144 k-points, spin-polarised): from 36 s (bands at 85 k-points) to 44 s (bands at 97 k-points) on 16 vCPUs (AMD EPYC), summing to 2.0 min.", "Together these used 3.3 vCPU-hours."]}}